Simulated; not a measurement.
{"step": "Al(CH3)Cl2* → AlCl2* + CH3*", "face": "IrAl(110)", "about": "Part of a network of reactions for the thermal atomic layer deposition of IrAl on itself. The slab was cut from the crystal at rev-vdW-DF2's lattice (a = 3.006 Å), and is 6.5 Å thick, with its lowest 50% of atoms held and Al and Ir outermost. In rev-vdW-DF2 it had the lowest surface energy, by only 1 to 3%, of 8 endings of 5 low-index faces that aren't polar, each in its smallest cell, at chemical potentials midway between those of the film's equilibria with its two neighbouring solids. In rev-vdW-DF2's tests of this slab with Cl, CO and an adatom, a finer k-mesh than the energies' moved an energy of adsorption by up to 0.04 eV (2.2%), a wider cell (where the site was the same) by 0.02 eV (1.0%), and more held layers by 0.08 eV (4.1%), where the percentages are of those energies' mean size.", "method": "Plane-wave PAW DFT in our DFT code. rev-vdW-DF2 made the structures and vibrations, from starts that learned potentials proposed, and r²SCAN+rVV10, optB88-vdW and RPBE are single points on those structures. optB88-vdW is close kin to rev-vdW-DF2, so their agreement shows little, and RPBE has no dispersion, so it binds large fragments too weakly. A star marks what is adsorbed. Each fragment is alone in its cell on a clean face, where a film that grows is crowded and rough. Energies are electronic, with no zero-point energy unless they say so. The slab is Al32Ir32, with its lowest 32 atoms held, in a cell of 1.02 nm² by 25 Å, with a dipole correction. Its k-mesh is 2×2 shifted for structures and 3×3 for energies, which are extrapolated from a Gaussian smearing of 0.2 eV. Each energy had a search for lower electronic states. rev-vdW-DF2's also tested for a magnet, and the other methods have spin only where it found one. Wavenumbers are with the slab held still, so by the reduced mass the stretch of a bond to one of its atoms is too low, by up to about half where that atom is much the lighter. Reactants and products are each at their lowest found, and apart, from runs that aren't among those timed here. Free molecules and solids were relaxed in rev-vdW-DF2 too, in cells and meshes of their own, and each method has one cutoff for them and the slab. Atoms count as bonded within 1.22 times the sum of their covalent radii plus 0.1 Å, and hollows of different stacking aren't told apart.", "search": "The learned potential PET-MAD began 18 scans and 40 guesses with the bonds half made, and refined the lowest, which it also tried at 24 other places. Another learned potential climbed from 32 copies of the lowest tops. DFT tried 1 of the lowest paths, and a lower one may exist. Moves between sites and conformers are taken to be faster than the step. One calculator jumped between all these structures, which is the likely cause of any warning on its trajectory's energy.", "known_errors": ["Against 15 barriers of small molecules on Ru, Rh, Ir and NiAl, derived from measurements (three are those of functionals that match molecular beams, one of them RPBE), the mean absolute error was 0.41 eV (46% of the mean size) in rev-vdW-DF2, 0.50 (55%) in r²SCAN+rVV10, 0.35 (39%) in optB88-vdW and 0.16 (18%) in RPBE. On average rev-vdW-DF2 put the 7 from the gas 0.56 eV (77%) too low, the 5 splittings on the surface 0.29 eV (31%) too low and the 3 recombinations 0.28 eV (22%) too high. In rev-vdW-DF2, 29 differences between them of over 0.2 eV (0.87 on average) were 58% off, and 86% had the right sign. So rev-vdW-DF2 missed our pass mark (0.2 eV and 25%, with differences under 50% off and 85% right in sign). RPBE met it. Trends between faces are barely tested. No measured case had a halogen, a precursor or a large ligand, or was on Mo or a silicide.", "In all 26 whole reactions that were checked against tabulated enthalpies (of metal halides, carbonyls and RuO₄), all four methods put the way from the gaseous precursor to the film too far uphill, by a mean 1.6 to 1.9 eV a molecule (47% to 57% of the mean size). Their spread doesn't show this error, and how it's shared among the steps is unknown.", "A random 162 steps were searched again on PET-MAD alone, about three times as hard and from another seed. In rev-vdW-DF2 its top was over 0.1 eV lower (about 14% of a typical barrier) in 24, and that much higher in 11. Only 10 of the lower ones were converged saddles that lead to the products, and those were at most 0.5 eV lower.", "As a test of the program alone, VASP made r²SCAN+rVV10 single points on the same structures for 1099 steps of smaller fragments without spin. Its barriers differed from our DFT code's by a mean 0.004 eV (0.6% of their mean size), and by at most 0.03."], "outcome": "On the lowest proposed path DFT couldn't converge this step's saddle, so the barrier is only an estimate, which may be too high or too low. The top is no stationary point: DFT relaxed it with its reacting coordinates held where PET-MAD's path was highest, and with springs on any other bond within the adsorbate that was about to part. Its distances from the slab were held too, as a first relaxation slid away from that point or was otherwise unsound. ", "reaction_energy_eV": {"rev-vdW-DF2": -0.18, "r²SCAN+rVV10": -0.2, "optB88-vdW": -0.14, "RPBE": -0.25, "range": "0.11 eV, 57% of their mean size (0.06 eV without RPBE)", "signs": "agree"}, "in_rev-vdW-DF2": {"apart": {"Al(CH3)Cl2*": "Al to 1 Al and 1 Ir; Cl to 1 Ir; Cl to 1 Al", "AlCl2*": "Al to 2 Al and 2 Ir; Cl to 1 Al", "CH3*": "C to 1 Ir"}, "at_the_top": {"bonds_to_the_slab_Å": {"Al1–Ir(s)": [2.44, 2.65], "Al1–Al(s)": [2.92, 2.94], "C2–Ir(s)": [2.18]}, "own_bonds_Å": {"C2–H3": 1.1, "C2–H4": 1.14, "C2–H5": 1.1, "Al1–Cl6": 2.15, "Al1–Cl7": 2.16}, "bader_charge_e": 0.34, "bader_charges_e": {"Al1": 2.17, "C2": -0.28, "H3": 0.05, "H4": -0.02, "H5": 0.03, "Cl6": -0.81, "Cl7": -0.81}, "work_function_eV": {"clean": 5.22, "with_it": 5.6}, "d_band_centre_of_the_bonded_atoms_when_clean_eV": -1.69, "largest_move_of_a_slab_atom_Å": 0.26, "wavenumbers_cm-1": "9 48 66 89 99 119 130 165 231 323 421 457 489 710 763 1257 1307 1408 2460 2921 2984", "structure_Å": "Al1 0.00 0.00 1.91; C2 1.96 2.17 1.85; H3 1.17 2.37 2.59; H4 2.49 3.18 1.79; H5 2.70 1.49 2.31; Cl6 1.46 -0.99 3.15; Cl7 -1.39 1.15 3.10; Al(s) -1.66 1.44 -0.01; Al(s) 1.91 -1.10 -0.04; Ir(s) -0.72 -1.04 -0.18; Ir(s) 1.05 1.49 -0.01"}}, "notes": ["No barrier was sought between the gas and its adsorbed state."], "run_times": ["a search for a fragment's poses with the learned potential PET-MAD (71 atoms): 392 s on 16 vCPUs (Intel Xeon).", "a search for a step's saddles with the learned potential PET-MAD (71 atoms): 949 s on 16 vCPUs (Intel Xeon).", "rev-vdW-DF2 search for a saddle and its ends in our DFT code, with the learned potential PET-MAD choosing the steps, 3 runs (71 atoms): 321 to 2,208 s each on 16 vCPUs (AMD EPYC, Intel Xeon).", "rev-vdW-DF2 relaxation of a slab in our DFT code (64 atoms): 18 s on 16 vCPUs (AMD EPYC).", "rev-vdW-DF2 single point on a slab in our DFT code, with a search for lower electronic states, 3 runs (64 to 71 atoms): 13 to 332 s each on 16 vCPUs (AMD EPYC, Intel Xeon).", "r²SCAN+rVV10 single point on a slab in our DFT code, with a search for lower electronic states, 2 runs (64 to 71 atoms): 79 to 154 s each on 16 vCPUs (AMD EPYC, Intel Xeon).", "optB88-vdW single point on a slab in our DFT code, with a search for lower electronic states, 2 runs (64 to 71 atoms): 30 to 34 s each on 16 vCPUs (AMD EPYC).", "RPBE single point on a slab in our DFT code, with a search for lower electronic states, 2 runs (64 to 71 atoms): 19 to 29 s each on 16 vCPUs (AMD EPYC).", "searches for saddles and their ends with a learned potential, and not DFT (71 atoms): 12 s on one shared H100.", "rev-vdW-DF2 relaxation of a held top in our DFT code, with the learned potential PET-MAD choosing the steps (71 atoms): 136 s on 16 vCPUs (Intel Xeon).", "rev-vdW-DF2 force constants of an adsorbate by finite differences in our DFT code, 2 runs (71 atoms): 221 to 277 s each on 16 vCPUs (AMD EPYC, Intel Xeon)."]}